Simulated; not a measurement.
{"formula": "Ba2HfO4", "space_group": "I4/mmm", "property": "lattice thermal conductivity", "of": {"temperature_K": 300}, "method": {"name": "the phonons' Boltzmann equation with three-phonon, four-phonon and isotope scattering, and wave-like tunnelling between branches, on forces from r²SCAN", "program": "The DFT code, phono3py 4.13 and FourPhonon 1.3, with our own scripts for the force constants", "known_error": "In our test of r²SCAN near 300 K on 44 crystals that are bonded in three dimensions, it lay typically 13% above single crystals' measured values and 50% above polycrystals', and one in ten was off by a factor of 2."}, "notes": ["The crystal is taken as perfectly ordered, and any mixing of its elements on one kind of site, as in a solid solution, would usually lower the conductivity, and greatly if their masses differ widely.", "The conductivity is a mean over directions, for the perfect lattice as it is at 0 K, whether or not that survives to this temperature.", "The force constants were fitted to the forces in 98 randomly displaced supercells, with Born charges found by perturbation theory with r²SCAN.", "The strongest bonds set the cubic forces' share, which says little of a loosely held atom.", "The carriers' medians are weighted by the heat that each mode carries, and that of the free path needn't be the product of the other two. These medians follow whichever modes still carry the heat, so more scattering can raise them.", "Branches are counted from the lowest at each wavevector.", "The phonons' mesh has 1,690 wavevectors, and a listed mode's share of the heat is that of all its equivalent wavevectors together. The modes nearest Γ also stand for the longer waves that the mesh misses, so their shares, and those of the lowest frequencies, depend on the mesh.", "Tunnelling between branches is in the conductivity, and is left out of the shares of the heat and of the medians.", "The grains' walls are taken to scatter every phonon. The values by axis within one grain have the bulk crystal's tunnelling.", "Wavevectors q are in the reciprocal axes of the conventional cell.", "The values leave out spin–orbit coupling.", "The remaining notes are on the crystal's structure and ground state.", "The gap in r²SCAN is typically 20 to 30% too narrow, by our tests."], "values": {"conductivity_W_per_m_K": 4.5, "conductivity_by_axis_W_per_m_K": {"a": 5.0, "b": 5.0, "c": 3.5}, "isotopically_pure_conductivity_W_per_m_K": 4.6, "conductivity_in_100_nm_grains_W_per_m_K": 3.2, "conductivity_by_axis_within_one_100_nm_grain_W_per_m_K": {"a": 3.7, "b": 3.7, "c": 2.3}, "frequency_below_which_heat_is_carried_in_100_nm_grains_cm-1": {"50%": 97, "90%": 327}, "percent_of_heat_by_the_lowest_three_branches_in_100_nm_grains": 45, "lattice_thermal_diffusivity_mm2_per_s": 2.1, "isochoric_heat_capacity_MJ_per_m3_K": 2.13, "heat_carriers": {"median_free_path_nm": 26, "median_speed_km_per_s": 2.7, "median_lifetime_ps": 8.5, "percent_of_heat_capacity_that_carries_half_the_heat": 1.1}, "frequency_below_which_heat_is_carried_cm-1": {"50%": 57, "90%": 300}, "percent_of_heat_by_frequency_cm-1": {"0 to 50": 42, "50 to 100": 23, "100 to 150": 11, "150 to 200": 6, "200 to 250": 4, "250 to 300": 4, "300 to 350": 4, "350 to 400": 2, "over 400": 4}, "percent_of_heat_by_branch": {"1": 20, "2": 19, "3": 22, "4": 2, "5": 5, "6": 3, "7 to 21": 29}, "modes_that_carry_the_most_heat": [{"branch": 3, "at": "q = (1/13, 0, 1/5)", "equivalent_wavevectors": 8, "frequency_cm-1": 41, "speed_km_per_s": 5.1, "lifetime_ps": 33, "percent_of_heat": 5.2}, {"branch": 3, "at": "q = (1/13, 0, 0)", "equivalent_wavevectors": 4, "frequency_cm-1": 34, "speed_km_per_s": 5.4, "lifetime_ps": 35, "percent_of_heat": 4.0}, {"branch": 2, "at": "q = (1/13, 0, 0)", "equivalent_wavevectors": 4, "frequency_cm-1": 18, "speed_km_per_s": 2.9, "lifetime_ps": 100, "percent_of_heat": 3.4}, {"branch": 1, "at": "q = (1/13, 0, 1/5)", "equivalent_wavevectors": 8, "frequency_cm-1": 22, "speed_km_per_s": 2.7, "lifetime_ps": 67, "percent_of_heat": 3.1}, {"branch": 1, "at": "q = (1/13, 0, 0)", "equivalent_wavevectors": 4, "frequency_cm-1": 16, "speed_km_per_s": 2.6, "lifetime_ps": 83, "percent_of_heat": 2.2}, {"branch": 3, "at": "q = (1/13, 1/13, 1/5)", "equivalent_wavevectors": 8, "frequency_cm-1": 50, "speed_km_per_s": 4.8, "lifetime_ps": 16, "percent_of_heat": 2.0}, {"branch": 2, "at": "q = (0, 0, 1/5)", "equivalent_wavevectors": 2, "frequency_cm-1": 12, "speed_km_per_s": 2.5, "lifetime_ps": 200, "percent_of_heat": 1.7}, {"branch": 1, "at": "q = (0, 0, 1/5)", "equivalent_wavevectors": 2, "frequency_cm-1": 12, "speed_km_per_s": 2.5, "lifetime_ps": 200, "percent_of_heat": 1.7}], "heat_capacity_weighted_anharmonic_linewidth_percent_of_frequency": 3.0, "cubic_forces_at_classical_thermal_displacements_percent_of_harmonic": 15, "four_phonon_percent_of_heat_carrying_phonons_scattering": 13, "tunnelling_percent_of_conductivity": 6}, "structure": {"cell": {"a": 4.166, "c": 13.482}, "sites": [["Ba", "4e", 0, 0, 0.3524], ["Hf", "2a", 0, 0, 0], ["O", "4c", 0, 0.5, 0], ["O", "4e", 0, 0, 0.1561]], "relaxed_in": "r²SCAN", "starting_structure": "a calculated one from the Materials Project"}, "ground_state": {"method": "r²SCAN", "program": "dft", "energy_above_hull_meV_per_atom": 0, "magnetic_order": "none"}, "notes_on_the_results": {"notes": ["The conductivity would be 17% higher without four-phonon scattering, and 1% lower in the relaxation-time approximation.", "Our own correction for the longest sound waves, which phono3py's mesh samples poorly, gives 11% of the conductivity.", "Tunnelling isn't calculated again for the mean values without four-phonon scattering, with one isotope of each element and in grains, but is held at 0.29 W/(m K).", "By the fitted force constants, the lowest optical mode at Γ is 86 cm⁻¹, moving the atoms mostly perpendicular to c, with 99% of its kinetic energy on Ba; and the lowest mode of the waves that double the cell, at the zone-boundary point q = (0, 0, 1), is 46 cm⁻¹, moving the atoms mostly perpendicular to c, with 45% of its kinetic energy on Ba, 43% on Hf and 12% on O.", "A separate calculation of its harmonic spectrum, by frozen waves, found no imaginary mode at its own wavevectors."]}, "run_times": {"this_property": ["Drawing of randomly displaced supercells: 1 s on 4 vCPUs (AMD EPYC).", "r²SCAN single point, 102 runs: from 9 s (21 atoms, 12 k-points) to 34 s (35 atoms, 12 k-points) on 4 vCPUs, summing to 29 min.", "r²SCAN DFPT permittivity and Born charges with their ground state (7 atoms, 72 k-points, further k-points of its own for the field's response): 18 s on 4 vCPUs (AMD EPYC).", "phono3py and FourPhonon, phonon Boltzmann transport with three-phonon scattering and randomly sampled four-phonon processes, after a fit of force constants to given forces (7 atoms, 1,690 three-phonon q-points): 6.0 min on 16 vCPUs (AMD EPYC).", "Together these used 3.6 vCPU-hours."]}}